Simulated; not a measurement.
{"formula": "GeTe", "space_group": "Fm-3m", "property": "lattice thermal conductivity", "of": {"temperature_K": 300}, "method": {"name": "the phonons' Boltzmann equation by relaxation times, with three-phonon and isotope scattering, and wave-like tunnelling between branches, on forces from r²SCAN+rVV10", "program": "The DFT code and phono3py 4.13, with our own scripts for the force constants", "known_error": "In our tests near 300 K, some in PBEsol, crystals that were too anharmonic for this method or had imaginary modes came out at 0.3 to 4 times the measured value."}, "notes": ["The values leave out spin–orbit coupling.", "The remaining notes are on the crystal's structure and ground state.", "A real form can lie above another if it is made at high pressure or temperature. DFT can also misrank two forms, as r²SCAN puts rutile above anatase, and hcp Co above bcc.", "With spin–orbit coupling a gap in r²SCAN+rVV10 is usually too narrow, so it needn't be nearer the real one than the gap without."], "caution": "Some of these results are doubtful; see the notes after them.", "structure": {"cell": {"a": 5.945}, "sites": [["Ge", "4a", 0, 0, 0], ["Te", "4b", 0.5, 0.5, 0.5]], "relaxed_in": "r²SCAN+rVV10", "starting_structure": "a calculated one from the Materials Project"}, "values": {"conductivity_W_per_m_K": null}, "ground_state": {"method": "r²SCAN+rVV10", "program": "dft", "energy_above_hull_meV_per_atom": 49, "magnetic_order": "none"}, "notes_on_the_results": {"notes": ["The conductivity isn't settled, since the fitted force constants give imaginary phonons, among them one of 96i cm⁻¹ at Γ, with 64% of its kinetic energy on Ge and 36% on Te. That may be the fit's error or a real instability.", "With the imaginary modes simply left out, phono3py gives 1.0 W/(m K) at 300 K, as a mean over directions. That is by relaxation times and tunnelling, and without four-phonon scattering. It may be far off, and counts as no value. In our test in DFT, five real crystals with modes of up to 110i cm⁻¹ came out at 0.3 to 1.9 times their measured conductivities.", "Its harmonic spectrum, by frozen waves, isn't settled, since in the runs for the forces the crystal didn't keep the energy or the gap with which it relaxed. So its stability isn't known, and the same may have spoilt the numbers here.", "The remaining notes are on the crystal's structure and ground state.", "The crystal lies 49 meV per atom above another structure of this formula, one from Alexandria in space group R-3m, whose strongest bonds, judged by their lengths, form layers.", "In r²SCAN+rVV10, a gap as narrow as this crystal's is often half the real one, or less."]}, "run_times": {"this_property": ["Drawing of randomly displaced supercells: 1 s on 4 vCPUs (AMD EPYC).", "r²SCAN+rVV10 single point, 76 runs: from 14 s (20 atoms, 80 k-points) to 52 s (28 atoms, 4×4×4 k-mesh) on 16 vCPUs (AMD EPYC), summing to 38 min.", "phono3py, harmonic phonons, after a fit of force constants to given forces (2 atoms, 9,261 q-points): 4 s on 16 vCPUs (AMD EPYC).", "phono3py, phonon Boltzmann transport by relaxation times with three-phonon scattering, after a fit of force constants to given forces (2 atoms, 9,261 q-points): 70 s on 16 vCPUs (AMD EPYC).", "Together these used 10 vCPU-hours."]}}